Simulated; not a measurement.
{"formula": "Pd4ZnIn3", "space_group": "P4/mmm", "property": "Bader charges", "method": {"name": "r²SCAN, with Bader's analysis of the density", "program": "our DFT code", "known_error": "In our tests on over 100 crystals, our DFT code's and VASP's mean charges of an element differed by 0.01 e in the median, and by about 0.3 e at most, in perchlorates, where our DFT code's match a calculation with all the electrons."}, "notes": ["Sites are numbered by element in the order of the structure's list, and are given only where an element's atoms differ by 0.05 e or more.", "A Bader charge is not an oxidation state: in a salt it's usually smaller, and in an alloy it also counts how the atoms share the space.", "Our own script averages the atoms' charges, and gives any maximum of the density on a bond between two like atoms of a non-metal or metalloid to those atoms.", "Electrons between the atoms, as in an electride, count as an atom's unless the density has a maximum there."], "structure": {"cell": {"a": 3.199, "c": 12.951}, "sites": [["Pd", "2g", 0, 0, 0.1114], ["Pd", "2g", 0, 0, 0.3684], ["Zn", "1c", 0.5, 0.5, 0], ["In", "1d", 0.5, 0.5, 0.5], ["In", "2h", 0.5, 0.5, 0.2388]], "relaxed_in": "r²SCAN", "starting_structure": "a calculated one from the Alexandria database"}, "values": {"mean_charges_e": {"Pd": -0.59, "Zn": 0.46, "In": 0.63}, "charges_of_unlike_sites_e": {"Pd1": -0.55, "Pd2": -0.62}, "mean_basin_volumes_Å3": {"Pd": 18.1, "Zn": 12.0, "In": 16.0}}, "ground_state": {"method": "r²SCAN", "program": "our DFT code", "energy_above_hull_meV_per_atom": 22, "magnetic_order": "none"}, "run_times": {"this_property": ["Our DFT code, r²SCAN single point with Bader charges (8 atoms, 676 k-points): 26 s on 4 vCPUs (AMD EPYC)."]}}